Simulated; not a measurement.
{"formula": "NdGaO3", "space_group": "Pnma", "property": "the optical frequencies, with the atoms that move in each", "method": {"name": "lattice dynamics at Γ, starting from the crystal as relaxed in SCAN", "program": "VASP 6.6.1", "run_in": "SCAN", "as_run": ["VASP calculated the vibrations at Γ from displacements in SCAN, for the relaxed crystal."], "in_general": "The harmonic frequencies at the zone centre of the primitive cell are calculated in the ground state's own method and magnetic order, for a metal or an insulator. They leave out the longitudinal shift, anharmonicity and the rest of the zone, so they can't show that a crystal is stable. Against 15 or more crystals' measurements, r²SCAN's and HSE06's highest frequency was typically 2 or 3% off, more if soft. Our DFT code gives the force constants, or VASP the forces on displaced atoms, from which our own scripts take them. The scripts impose the crystal's symmetry and the acoustic sum rule, and find the modes.", "caveats": ["Our PAW files hold the 4f electrons of Nd in the core, as those of a trivalent ion, so its 4f moments and levels are left out unless a method treats that shell by name."]}, "notes": ["VASP calculated the vibrations at Γ from displacements in SCAN, for the relaxed crystal."], "structure": {"cell": {"a": 5.513, "b": 7.715, "c": 5.426}, "sites": [["Nd", "4c", 0.0448, 0.25, 0.489], ["Ga", "4a", 0, 0, 0], ["O", "4c", 0.4811, 0.25, 0.5826], ["O", "8d", 0.2107, 0.5442, 0.7113]], "relaxed_in": "SCAN", "starting_structure": "a measured one from the Crystallography Open Database"}, "values": {"lowest_optical_vibration_at_Γ_in_cm⁻¹": 95, "highest_vibration_at_Γ_without_the_longitudinal_shift_in_cm⁻¹": 694}, "notes_on_the_results": {"notes": ["Optical vibrations at Γ in cm⁻¹, each with the element that has the largest share of its kinetic energy: 95 (89% Nd), 98 (92% Nd), 111 (98% Nd), 119 (78% Nd), 119 (76% Nd), 147 (98% Nd), 148 (89% Nd), 156 (100% Nd), 165 (80% Ga), 169 (75% Ga), 172 (92% Nd), 175 (42% Nd), 178 (44% Ga), 179 (39% Ga), 194 (95% Ga), 201 (100% O), 230 (84% O), 236 (100% O), 241 (71% Ga), 254 (70% Ga), 265 (59% O), 272 (59% Ga), 279 (61% O), 282 (71% O), 293 (74% Ga), 293 (59% Ga), 296 (100% O), 297 (69% Ga), 306 (73% Ga), 317 (61% O), 334 (99% O), 345 (98% O), 348 (84% O), 352 (75% O), 355 (95% O), 362 (91% O), 368 (98% O), 380 (87% O), 401 (100% O), 406 (100% O), 406 (100% O), 432 (89% O), 450 (99% O), 461 (100% O), 462 (96% O), 472 (100% O), 523 (100% O), 534 (88% O), 551 (96% O), 552 (97% O), 565 (97% O), 576 (97% O), 583 (97% O), 599 (98% O), 626 (97% O), 668 (100% O), 694 (100% O). In a polar crystal these are the transverse frequencies.", "Each element's frequency in cm⁻¹, if one of its atoms moved in every primitive cell, all in step, with the other atoms held, as a root mean square over sites and directions: Nd 152, Ga 256 and O 434. The root mean square of all the frequencies at Γ, with the three acoustic ones as zero, is 361 cm⁻¹."]}, "run_times": {"this_calculation": ["VASP, SCAN forces in one displaced cell for Γ phonons, 20 runs (20 atoms, 36 k-points): 6.5 to 98 min each on 16 vCPUs, summing to 14 h."]}}